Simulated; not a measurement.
{"formula": "Sr6Te3Se2S", "space_group": "C2/m", "property": "refractive index and optical absorption", "method": {"name": "r²SCAN+rVV10 by independent particles, moved to HSE06's gap, without excitons, local fields, phonons or spin–orbit coupling", "program": "dft", "known_error": "In our tests on 54 crystals with direct gaps over 1.2 eV, it missed the refractive index measured below the gap by 3% on average, while Abbe numbers were about a quarter too high, and absorption near the edge was often only half the measured."}, "notes": ["If p, d or f levels of Te form a band edge, spin–orbit coupling mixes them, which can brighten a weak or forbidden transition, though not one that parity forbids, and can shrink the spread between polarisations.", "The onsets share the error of HSE06's gap. In our tests on 150 semiconductors to which it gave 1 to 4 eV, HSE06 missed the measured gap by 0.3 eV on average, and was up to about 1 eV too narrow in ionic ones.", "Coordinates of k are in the reciprocal axes of the conventional cell.", "The remaining notes are on the crystal's structure and ground state.", "The gap in r²SCAN+rVV10 is typically 20 to 30% too narrow, by our tests.", "With spin–orbit coupling a gap in r²SCAN+rVV10 is usually too narrow, so it needn't be nearer the real one than the gap without."], "caution": "Some of these results are doubtful; see the notes after them.", "structure": {"cell": {"a": 19.791, "b": 4.529, "c": 9.09, "beta": 103.54}, "sites": [["Sr", "4i", 0.1604, 0, 0.5901], ["Sr", "4i", 0.1699, 0, 0.0749], ["Sr", "4i", 0.4973, 0, 0.2646], ["Te", "2a", 0, 0, 0], ["Te", "4i", 0.3326, 0, 0.6657], ["Se", "4i", 0.334, 0, 0.1679], ["S", "2c", 0, 0, 0.5]], "relaxed_in": "r²SCAN+rVV10", "starting_structure": "a calculated one from the Alexandria database"}, "values": {"refractive_index_at_long_wavelengths": 2.26, "electronic_permittivity": 5.1, "refractive_index_at_589_nm": 2.4, "birefringence_at_long_wavelengths": 0.006, "birefringence_at_589_nm": 0.001, "abbe_number": null, "onset_of_direct_absorption_at_1_per_μm_eV": 3.14, "onset_above_band_gap_eV": 0.66, "onset_of_direct_absorption_at_10_per_μm_eV": 3.44, "direct_absorption_at_589_nm_per_μm": 0, "efficiency_of_an_ideal_solar_cell_0.5_μm_thick_by_direct_absorption_percent": 2.5}, "ground_state": {"method": "r²SCAN+rVV10", "program": "dft", "energy_above_hull_meV_per_atom": 27, "magnetic_order": "none"}, "notes_on_the_results": {"notes": ["Every transition is moved up by 0.41 eV, which makes the least direct gap 2.65 eV, as in HSE06. The band gap in HSE06 is 2.48 eV, and without phonons nothing is absorbed between the two.", "The transition across r²SCAN+rVV10's least direct gap, at a point near k = (0.44, 0, 0), is forbidden or nearly so: its Kane energy 2|p|²/m is under 0.01 eV. The first transition at that point whose mean Kane energy is 1 eV or more lies 0.56 eV higher.", "Direct absorption that is under 1 per μm, but can still matter in a thick piece, begins at the least direct gap of 2.65 eV.", "Some polarisation reaches 1 per μm at 3.13 eV, and at 3.38 eV all of them do, a spread of 0.25 eV. The first polarisation lies along b and the last at 35° from c, 90° apart.", "Up to 10 eV, the mean ε₂, smoothed by 0.1 eV, has a peak of 7.6 at 6.3 eV.", "The mean index rises by 0.1266 from 656 to 486 nm, for an Abbe number of 11.1, which doesn't count, since the crystal absorbs at or near those wavelengths.", "Sunlight (AM1.5G) offers 6.5 mA/cm² above the band gap of 2.48 eV, of which a film 500 nm thick on a mirror, with no reflection at its front, absorbs 1.3 by direct transitions. With only the radiative loss of a perfect absorber with that gap, a film's efficiency would be 2.5%.", "Spin–orbit coupling, which is left out, narrows the least direct gap by 0.19 eV, and may move the onsets by as much."]}, "run_times": {"this_property": ["HSE06 single point with band energies (12 atoms, 30 k-points, bands at 6 k-points): 36 s on 16 vCPUs (AMD EPYC).", "r²SCAN+rVV10 single point with independent-particle optics, 2 runs (12 atoms, 36 k-points): 44 s (1 k-point for the optics, 54 empty bands) and 16 min (99 empty bands, k·p interpolation between the k-points) on 4 vCPUs (AMD EPYC).", "Together these used 75 vCPU-minutes."]}}